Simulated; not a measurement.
{"material": "amorphous SiO₂/largely crystalline HfO₂ with an oxide layer of 75% Sr and 25% La", "family": "dipole layers between amorphous silica and largely crystalline hafnia", "design": {"dopant": "La", "codopant": "Sr", "share": 75}, "added_cations_1e14_per_cm2": {"La": 1.81, "Sr": 5.44}, "method": "Learned potentials made this structure. NEP89 quenched the two films, and PET-MAD relaxed them, and then, with every mass set to 25 u, melted the middle of the stack at 5000 K, held it at 3200 K for 4.5 ps, cooled it to 1400 K in 9 ps and then to 100 K, and relaxed it. r²SCAN at 500 eV (PAW, Γ point, dipole correction) then relaxed it for up to 12 steps, towards 0.12 eV/Å. Atoms tagged 0 stayed where the potentials put them, and those tagged 2 moved as one body. The undoped stacks' and crystalline oxides' values were calculated beforehand in the DFT code, with the same PAW files. A threshold shift is the vacuum step of a blank, which is the same stack with a layer of HfO₂, less this stack's.", "check_against_measurements": "This method missed its check: for six elements, differences between mean shifts were 0.32 V off, where 0.25 was allowed and predicting no change gives 0.44. That supports a large change's direction, and not its size. The other quantities are unchecked. Measured with Sr alone, in other stacks: the most negative of five caps of unknown dose (Kirsch et al., Applied Physics Letters, 2008), whose shifts were 0.25 to 0.6 V in size (Sivasubramani et al., VLSI Symposium 2007).", "limits": "There is no silicon channel, gate metal or fixed charge, and the layer was put at the interface by hand. The potentials have no explicit long-range electrostatics. PET-MAD's energies favour large dipoles more than r²SCAN's do, so it probably exaggerates differences between layers. The slab's free faces can set its gap. The melt's height is fixed by an assumed volume for each oxide, which the added thickness mostly repeats.", "note": "This is one small glass. Its step scatters from glass to glass by 0.6 to 1.2 V, depending on the layer, so only the mean of many is a prediction. A state's shares are as the DFT code divides it among the atoms, and another division would give other shares.", "zero_of_the_shifts": "The blank only adds HfO₂ to HfO₂, which should shift nothing, yet its vacuum step lies 0.26 ± 0.05 V from that of the stack with no layer, for an unknown cause. So the zero of these shifts is unsure by about that much, and those from the blank were mostly more negative than the measured ones.", "threshold_shift_of_all_cells_V": {"mean": -1.017, "standard_error": 0.077, "cells": 128, "mean_from_the_stack_with_no_layer": -0.752}, "r2SCAN": {"vacuum_step_hafnia_less_silica_eV": -0.062, "slab_gap_eV": 3.69, "highest_filled_state_shares": {"Si": 0.0, "O": 0.94, "Hf": 0.05, "Sr": 0.0, "La": 0.0}, "lowest_empty_state_shares": {"Si": 0.12, "O": 0.63, "Hf": 0.05, "Sr": 0.19, "La": 0.01}, "threshold_shift_V": -1.342, "largest_force_left_eV_per_angstrom": 0.105, "dopants": {"La": {"effective_coordination_number": 6.12, "oxygen_bond_angstrom": 2.488, "share_of_its_oxygens_on_Si": 0.14, "share_of_its_oxygens_on_Hf": 0.93}, "Sr": {"effective_coordination_number": 5.05, "oxygen_bond_angstrom": 2.538, "share_of_its_oxygens_on_Si": 0.72, "share_of_its_oxygens_on_Hf": 0.64}}, "Si_O_Si_bridges": 40, "oxygens_on_one_Si": 16, "O_O_bonds": 0}, "structure_from_the_learned_potentials": {"cell_angstrom": [10.5, 10.5, 29.0], "elements": "Si O Si O O Si Si O Si O O O O Si O Si O O O O Si O Si O O Si Si Si O O O O Si O O Si O O O Si O O O Si O Si O O O O O O O Si Si O O O O O O O Si Si Si O Si O O Si O O O Hf O O O Hf Hf O Hf O O O O O O O O O O Hf O O O Hf O O O Hf O O O O O Hf O O O Hf O Hf O Hf Hf O Hf O O O O O Hf Hf O Hf Hf O O O Hf O Hf Hf O O Hf O O O Hf O Hf Hf O Sr La O O Sr O O O O Sr Sr La O Sr Sr O", "tags": "00001100011011111111101000011110101011010100110101001100111000000000110012211121221212212221111111212211222122122122121112221111221221122122211111111111111111111", "positions_angstrom": [[4.75, 7.036, 8.556], [2.42, 5.132, 5.811], [0.911, 1.338, 6.076], [9.968, 1.146, 5.306], [8.151, 0.063, 11.831], [7.196, 5.514, 9.192], [4.015, 5.354, 6.188], [6.361, 6.863, 8.766], [9.177, 10.267, 5.74], [10.113, 7.54, 9.616], [5.252, 2.132, 11.325], [8.077, 5.046, 7.909], [0.748, 2.982, 12.472], [4.087, 1.106, 10.729], [6.325, 4.299, 9.903], [9.761, 6.23, 10.552], [2.345, 4.248, 10.482], [9.76, 8.395, 19.096], [4.404, 0.991, 9.161], [1.944, 8.834, 9.627], [1.493, 4.829, 9.232], [4.184, 5.686, 7.797], [3.16, 8.591, 10.723], [8.884, 2.545, 8.021], [4.571, 6.675, 5.4], [6.017, 2.934, 6.163], [1.333, 4.062, 6.404], [8.204, 1.159, 10.696], [9.982, 6.445, 12.111], [3.299, 7.783, 15.665], [2.747, 8.055, 12.167], [9.097, 10.41, 7.38], [10.248, 2.793, 16.623], [2.568, 8.235, 5.419], [2.662, 1.711, 11.205], [8.727, 3.839, 7.048], [4.977, 2.982, 15.297], [7.012, 0.966, 9.631], [7.56, 3.459, 5.959], [4.025, 6.338, 15.81], [10.188, 4.301, 6.411], [7.885, 2.654, 11.341], [1.618, 2.688, 5.57], [0.97, 7.788, 8.772], [1.808, 6.372, 8.832], [7.97, 10.246, 13.441], [4.386, 8.223, 7.496], [6.835, 9.09, 13.559], [6.209, 0.022, 7.415], [9.594, 0.954, 9.868], [0.701, 8.116, 7.237], [10.209, 9.089, 5.219], [10.459, 4.924, 9.815], [2.132, 3.217, 11.721], [6.171, 10.5, 5.785], [0.667, 1.459, 7.675], [8.135, 6.009, 10.431], [6.217, 4.302, 12.561], [4.208, 7.539, 10.009], [5.818, 1.536, 5.324], [7.659, 10.104, 5.209], [1.819, 3.884, 7.926], [4.148, 8.184, 5.874], [5.887, 1.155, 8.525], [1.2, 8.951, 5.933], [4.926, 4.071, 5.771], [9.696, 1.158, 8.265], [5.078, 9.391, 5.284], [8.752, 2.59, 17.243], [6.374, 3.358, 11.254], [1.77, 10.483, 5.945], [5.759, 2.565, 7.734], [4.049, 0.186, 15.714], [4.403, 2.441, 23.366], [0.403, 9.445, 21.778], [6.955, 3.945, 20.142], [3.044, 9.183, 18.581], [4.9, 9.334, 19.642], [7.069, 7.691, 22.264], [9.422, 9.664, 13.906], [4.406, 5.94, 23.365], [3.26, 0.692, 23.788], [6.963, 1.065, 20.138], [5.702, 7.69, 23.736], [4.359, 5.932, 17.34], [0.405, 5.943, 21.778], [5.654, 9.444, 21.78], [1.478, 5.839, 18.198], [0.45, 4.191, 23.733], [8.179, 2.441, 21.975], [8.182, 5.942, 21.973], [0.691, 2.353, 19.669], [8.423, 10.123, 16.842], [1.633, 7.48, 20.178], [4.208, 4.216, 19.378], [0.022, 5.689, 19.576], [5.998, 9.652, 18.045], [7.603, 1.123, 14.22], [8.51, 4.191, 23.786], [8.168, 2.474, 19.207], [5.651, 2.442, 21.779], [3.261, 7.692, 23.787], [0.921, 9.933, 17.451], [1.553, 9.726, 14.917], [0.4, 2.44, 21.775], [9.655, 2.44, 23.362], [3.259, 4.192, 23.791], [8.225, 5.495, 14.738], [5.701, 4.19, 23.735], [9.658, 9.44, 23.366], [4.259, 0.763, 19.687], [9.654, 5.94, 23.363], [0.453, 0.692, 23.735], [4.674, 4.313, 13.992], [1.818, 4.192, 22.262], [2.931, 9.442, 21.976], [10.121, 9.841, 15.818], [5.654, 5.941, 21.778], [10.131, 7.74, 15.821], [8.998, 5.663, 18.339], [6.202, 2.497, 18.048], [8.512, 0.693, 23.79], [4.405, 9.442, 23.365], [7.068, 0.691, 22.264], [9.666, 1.159, 19.414], [0.999, 9.331, 19.441], [7.919, 8.781, 18.32], [9.705, 3.776, 19.786], [2.928, 2.442, 21.977], [2.932, 5.94, 21.976], [2.772, 9.492, 16.608], [5.701, 0.693, 23.737], [1.818, 0.691, 22.261], [3.041, 5.931, 19.455], [4.432, 7.301, 19.713], [8.18, 9.442, 21.982], [1.82, 7.691, 22.262], [1.644, 0.637, 20.177], [8.511, 7.689, 23.79], [0.452, 7.693, 23.734], [7.067, 4.191, 22.262], [7.523, 7.264, 17.159], [9.128, 6.102, 16.347], [5.234, 2.416, 19.797], [5.195, 6.306, 14.618], [9.089, 3.348, 13.761], [6.349, 5.904, 19.001], [1.04, 2.667, 17.654], [6.957, 7.978, 19.989], [0.969, 7.507, 13.711], [3.108, 5.125, 15.187], [10.471, 1.614, 15.476], [4.002, 10.018, 11.204], [3.238, 3.546, 12.877], [1.956, 1.429, 14.077], [3.316, 3.603, 17.1], [6.38, 1.019, 16.3], [1.666, 4.325, 20.189], [4.499, 8.927, 13.74], [7.476, 6.753, 12.992], [10.265, 4.265, 15.92]]}, "structure_after_r2SCAN": {"cell_angstrom": [10.5, 10.5, 29.0], "elements": "Si O Si O O Si Si O Si O O O O Si O Si O O O O Si O Si O O Si Si Si O O O O Si O O Si O O O Si O O O Si O Si O O O O O O O Si Si O O O O O O O Si Si Si O Si O O Si O O O Hf O O O Hf Hf O Hf O O O O O O O O O O Hf O O O Hf O O O Hf O O O O O Hf O O O Hf O Hf O Hf Hf O Hf O O O O O Hf Hf O Hf Hf O O O Hf O Hf Hf O O Hf O O O Hf O Hf Hf O Sr La O O Sr O O O O Sr Sr La O Sr Sr O", "tags": "00001100011011111111101000011110101011010100110101001100111000000000110012211121221212212221111111212211222122122122121112221111221221122122211111111111111111111", "positions_angstrom": [[4.75, 7.036, 8.556], [2.42, 5.132, 5.811], [0.911, 1.338, 6.076], [9.968, 1.146, 5.306], [8.123, -0.031, 11.749], [7.206, 5.52, 9.2], [4.015, 5.354, 6.188], [6.361, 6.863, 8.766], [9.177, 10.267, 5.74], [10.121, 7.529, 9.617], [5.269, 2.107, 11.251], [8.077, 5.046, 7.909], [0.764, 2.906, 12.413], [4.083, 1.092, 10.681], [6.346, 4.28, 9.872], [9.772, 6.206, 10.545], [2.322, 4.27, 10.472], [9.912, 8.141, 18.873], [4.401, 0.939, 9.119], [1.945, 8.846, 9.592], [1.478, 4.834, 9.219], [4.184, 5.686, 7.797], [3.144, 8.579, 10.695], [8.884, 2.545, 8.021], [4.571, 6.675, 5.4], [6.017, 2.934, 6.163], [1.333, 4.062, 6.404], [8.213, 1.107, 10.664], [10.071, 6.344, 12.095], [3.537, 7.739, 15.59], [2.763, 7.969, 12.108], [9.097, 10.41, 7.38], [10.416, 2.498, 16.435], [2.568, 8.235, 5.419], [2.66, 1.709, 11.104], [8.727, 3.839, 7.048], [4.977, 2.919, 15.196], [7.034, 0.949, 9.588], [7.56, 3.459, 5.959], [4.195, 6.276, 15.711], [10.188, 4.301, 6.411], [7.907, 2.6, 11.296], [1.618, 2.688, 5.57], [0.97, 7.788, 8.772], [1.807, 6.374, 8.815], [7.971, 10.164, 13.361], [4.386, 8.223, 7.496], [6.796, 9.062, 13.531], [6.209, 0.022, 7.415], [9.617, 0.933, 9.858], [0.701, 8.116, 7.237], [10.209, 9.089, 5.219], [10.432, 4.915, 9.743], [2.14, 3.193, 11.679], [6.171, 10.5, 5.785], [0.667, 1.459, 7.675], [8.144, 6.016, 10.433], [6.279, 4.246, 12.515], [4.204, 7.544, 9.986], [5.818, 1.536, 5.324], [7.659, 10.104, 5.209], [1.819, 3.884, 7.926], [4.148, 8.184, 5.874], [5.887, 1.155, 8.525], [1.2, 8.951, 5.933], [4.926, 4.071, 5.771], [9.696, 1.158, 8.265], [5.078, 9.391, 5.284], [8.938, 2.333, 17.068], [6.408, 3.322, 11.208], [1.77, 10.483, 5.945], [5.759, 2.565, 7.734], [4.058, 0.144, 15.558], [4.635, 2.128, 23.152], [0.635, 9.132, 21.564], [7.161, 3.628, 19.945], [3.166, 8.925, 18.425], [5.051, 9.089, 19.471], [7.301, 7.378, 22.049], [9.389, 9.511, 13.784], [4.638, 5.627, 23.151], [3.492, 0.379, 23.574], [7.163, 0.713, 19.925], [5.934, 7.377, 23.522], [4.467, 5.778, 17.22], [0.637, 5.63, 21.564], [5.885, 9.131, 21.565], [1.653, 5.509, 17.97], [0.682, 3.878, 23.518], [8.411, 2.128, 21.76], [8.413, 5.629, 21.758], [0.893, 2.026, 19.476], [8.534, 9.87, 16.653], [1.796, 7.158, 19.953], [4.421, 3.968, 19.135], [0.246, 5.338, 19.415], [6.107, 9.331, 17.842], [7.64, 1.058, 14.112], [8.741, 3.878, 23.572], [8.372, 2.135, 19.032], [5.882, 2.13, 21.565], [3.493, 7.379, 23.573], [1.009, 9.717, 17.291], [1.662, 9.45, 14.75], [0.632, 2.127, 21.561], [9.887, 2.127, 23.148], [3.491, 3.879, 23.576], [8.339, 5.195, 14.739], [5.933, 3.877, 23.521], [9.89, 9.127, 23.152], [4.447, 0.536, 19.437], [9.886, 5.627, 23.149], [0.685, 0.379, 23.521], [4.738, 4.244, 13.899], [2.05, 3.879, 22.048], [3.163, 9.129, 21.762], [10.23, 9.572, 15.631], [5.886, 5.628, 21.564], [10.253, 7.469, 15.609], [9.174, 5.362, 18.233], [6.452, 2.219, 17.884], [8.744, 0.38, 23.576], [4.637, 9.129, 23.15], [7.3, 0.378, 22.05], [9.878, 0.819, 19.224], [1.134, 9.054, 19.276], [8.069, 8.537, 18.148], [9.916, 3.44, 19.603], [3.16, 2.129, 21.763], [3.164, 5.627, 21.762], [2.862, 9.398, 16.506], [5.933, 0.38, 23.523], [2.05, 0.378, 22.046], [3.256, 5.701, 19.238], [4.603, 7.074, 19.586], [8.412, 9.129, 21.768], [2.052, 7.378, 22.047], [1.866, 0.34, 19.979], [8.743, 7.376, 23.575], [0.684, 7.38, 23.52], [7.299, 3.878, 22.047], [7.725, 6.985, 17.015], [9.337, 5.82, 16.272], [5.416, 2.188, 19.592], [5.386, 6.185, 14.564], [9.126, 3.135, 13.704], [6.564, 5.62, 18.839], [1.203, 2.31, 17.45], [7.17, 7.671, 19.799], [1.286, 7.013, 13.737], [3.164, 5.197, 14.997], [10.582, 1.341, 15.265], [3.966, 10.012, 11.187], [3.27, 3.518, 12.795], [2.029, 1.172, 13.894], [3.202, 3.553, 16.881], [6.437, 0.775, 16.176], [1.896, 4.003, 19.961], [4.485, 8.904, 13.631], [7.66, 6.733, 13.181], [10.509, 3.993, 15.775]]}, "run_times": ["melt and quench of 2 cells with the learned potential PET-MAD, 64 runs (161 atoms): 2,054 to 5,359 s each on 4 vCPUs (AMD EPYC, Intel Xeon).", "r²SCAN relaxation, 128 runs (161 atoms): 134 to 1,491 s each on 16 vCPUs (AMD EPYC, Intel Xeon).", "HSE06 single point, 4 runs (161 atoms): 350 to 534 s each on 16 vCPUs (AMD EPYC)."]}